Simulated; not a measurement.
{"formula": "Ir2PtZn4", "space_group": "Cmmm", "property": "relaxed structure and formation energy", "method": {"name": "r²SCAN", "program": "our DFT code", "known_error": "On alloys and other crystals with few anions or none in our tests, it missed measured formation enthalpies by 0.05 eV per atom and volumes by 1.5% on average. Its competing phases and elements may have used any of our builds. Put on one zero, their energies agreed within 0.13 meV per atom in nine of ten, but about one magnetic run in fifty ended in another state."}, "notes": ["A learned potential took the relaxation's first steps, and DFT finished it. No distortion of lower symmetry was looked for, except any that an order of spins or orbitals brings, so the crystal may be unstable against one.", "The values with spin–orbit coupling rest on a further run, with no atom moved. All the others leave it out. In our tests on six compounds, our DFT code and VASP differed by 0.01 eV per atom on average in the coupling's effect on the formation energy.", "The hull is built from a list of measured and predicted phases of these elements, in the same method. Most of those were relaxed by a learned potential and then loosely by DFT, which in a few left the potential's cell as it was.", "In our tests the cohesive energies of 22 transition metals missed by 0.4 eV per atom on average, and a compound carries its elements' errors in proportion.", "The states at the Fermi level are averaged over about 0.1 eV.", "A label such as Zn1 counts that element's sites, in the structure's order.", "The formation energy is relative to fcc Ir, fcc Pt and hcp Zn.", "Our list of phases has no other structure of this formula, so none was compared."], "values": {"formation_energy_eV_per_atom": -0.332, "energy_above_hull_meV_per_atom": 44, "cohesive_energy_eV_per_atom": 4.02, "band_gap_eV": 0.0, "states_at_fermi_level_per_eV_per_atom": 0.37, "unenhanced_sommerfeld_coefficient_mJ_per_K2_per_mol_of_atoms": 0.88, "density_g_per_cm3": 13.3, "volume_Å3_per_atom": 15.0, "magnetic_order": "none", "formation_energy_with_spin_orbit_eV_per_atom": -0.314, "band_gap_with_spin_orbit_eV": 0.0, "states_at_fermi_level_with_spin_orbit_per_eV_per_atom": 0.38, "dimensions_of_bonding": 3, "is_polar": false, "nearest_neighbours_Å": {"Zn–Zn": 2.55, "Ir–Zn": 2.58, "Pt–Zn": 2.58}, "neighbours": {"Ir": "8 Zn (6 at 2.58 and 2 at 2.59 Å), 2 Pt at 2.90 Å and 2 Ir at 2.95 Å [distorted anticuboctahedron]", "Pt": "8 Zn (4 at 2.58 and 4 at 2.69 Å) and 4 Ir at 2.90 Å [distorted cuboctahedron]", "Zn1": "2 Pt at 2.58 Å, 4 Ir at 2.58 Å and 6 Zn (2 at 2.94 and 4 at 2.99 Å)", "Zn2": "5 Zn (1 at 2.55 and 4 at 2.99 Å), 4 Ir (2 at 2.58 and 2 at 2.59 Å) and 2 Pt at 2.69 Å"}, "lowest_mixture_of_other_formulas": [{"formula": "Ir4Zn9", "space_group": "I4/mmm", "share_of_atoms": 0.371, "formation_energy_eV_per_atom": -0.305, "structure_is_from": "our own calculations"}, {"formula": "IrZn", "space_group": "C2/m", "share_of_atoms": 0.343, "formation_energy_eV_per_atom": -0.24, "structure_is_from": "OQMD"}, {"formula": "PtZn", "space_group": "P4/mmm", "share_of_atoms": 0.286, "formation_energy_eV_per_atom": -0.632, "structure_is_from": "the Materials Project"}], "energy_above_that_mixture_meV_per_atom": 44}, "structure": {"cell": {"a": 5.878, "b": 8.459, "c": 4.223}, "sites": [["Ir", "4i", 0, 0.2657, 0], ["Pt", "2c", 0.5, 0, 0.5], ["Zn", "4f", 0.25, 0.25, 0.5], ["Zn", "4g", 0.2169, 0, 0]], "relaxed_in": "r²SCAN", "before_relaxation": {"source": "a calculated one from the Alexandria database", "space_group": "Cmmm", "cell": {"a": 5.957, "b": 8.538, "c": 4.274}, "sites": [["Ir", "4i", 0, 0.266, 0], ["Pt", "2c", 0.5, 0, 0.5], ["Zn", "4f", 0.25, 0.25, 0.5], ["Zn", "4g", 0.2169, 0, 0]]}}, "notes_on_the_results": {"notes": ["No lower state came from starting with parallel or opposed spins."]}, "run_times": {"relaxation_and_ground_state": ["The learned potential PET-MAD, first guess at the structure, which DFT may not use (7 atoms): 11 s on 4 vCPUs (Intel Xeon).", "Our DFT code, r²SCAN single point, 11 runs: from 9 s (7 atoms, 288 k-points, light settings) to 36 s (14 atoms, 144 k-points, spin-polarised, light settings) on 4 vCPUs, summing to 3.1 min.", "Our DFT code, r²SCAN single point, 2 runs (14 atoms, spin-polarised, light settings): 11 s (180 k-points) and 17 s (192 k-points) on 16 vCPUs (AMD EPYC).", "Our DFT code, r²SCAN relaxation (7 atoms, 441 k-points, 6 steps): 9 s on 16 vCPUs (AMD EPYC).", "Our DFT code, r²SCAN single point with band energies (7 atoms, 420 k-points, bands at 346 k-points): 11 s on 16 vCPUs (AMD EPYC).", "Our DFT code, r²SCAN single point with density of states (7 atoms, 216 k-points, 1,728-point k-mesh for the density of states): 16 s on 4 vCPUs (Intel Xeon).", "Our DFT code, r²SCAN+SOC single point with density of states (7 atoms, 216 k-points, 1,728-point k-mesh for the density of states): 25 s on 16 vCPUs (AMD EPYC).", "Together these used 34 vCPU-minutes."]}}